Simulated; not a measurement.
{"material": "amorphous Si₀.₇Al₀.₃O₀.₇₄N₀.₇₄ on monolayer MoS₂", "family": "amorphous insulators on monolayer channels", "design": {"channel": "MoS2", "host": "Si", "guest": "Al", "share": 0.3, "nitrogen": 0.5}, "what": "one cell of amorphous Si₀.₇Al₀.₃O₀.₇₄N₀.₇₄", "formula": "Al15N37O37Si35", "method": "Quenched from the melt with the learned potential PET-MAD, which also gave the vibrations, and relaxed with its cell in r²SCAN (our DFT code). The gap with vibrations is from one snapshot, so its difference from the gap at rest is noisy. A gap is at Γ. It passes over one filled level for every 20 anions, and up to as many empty ones that are spread over fewer than ten atoms. The optical permittivity is from r²SCAN in VASP.", "check_against_measurements": {"summary": "This method failed its check, against 20 barriers for holes by photoemission on MoS₂ and WS₂ of one or more layers. A change of insulator was 1.31 eV off (root mean square), where 0.5 was allowed and predicting no change gives 1.28. The values were 1.0 eV off, and the worst, one each of TiO₂ and ZnO, 2.5 eV. Three changes of channel on silica were 0.95 eV off, against 0.57. Six conduction edges by internal photoemission were from 0.4 eV too low to 1.4 eV too high. These figures are from before hydrogen was tethered to the anions in the melt. The channel's gap, which the barrier for electrons subtracts, is unchecked, as are the density, the permittivity and the bonds.", "properties": {}}, "caveats": ["By our own rule, a cell is partly crystallised if its cations' strongest Bragg peak is over half a perfect crystal's. Glassy ones have 0.15 to 0.4 of it, and some lie between.", "The hybrid's gaps of these glasses can miss those of real films by about 2 eV either way. Silica's is 9.9 eV against a measured 8.9 (Afanas'ev and Stesmans, 2000)."], "quench_ps": 13.8, "partly_crystallised": false, "density_g_cm3": 2.666, "optical_permittivity_zz": 3.022, "gap_ev": {"r2scan": 4.058, "hse06": 4.998, "dielectric_dependent_pbe0": 6.472, "dielectric_dependent_pbe0_with_vibrations": 6.332}, "cations": {"Al": {"anions_around": 4.2, "median_bond_angstrom": 1.871}, "Si": {"anions_around": 4.0, "median_bond_angstrom": 1.696}}, "largest_force_left_ev_angstrom": 0.03, "structure_from_learned_potential": {"lattice_angstrom": [[11.587, 0.0, 0.0], [0.0, 11.587, 0.0], [0.0, 0.0, 11.587]], "sites_fractional": [["N", 0.2719, 0.8735, 0.2492], ["Si", 0.0826, 0.4499, 0.4531], ["N", 0.7056, 0.4532, 0.3691], ["Si", 0.3442, 0.5062, 0.4371], ["Si", 0.146, 0.824, 0.6894], ["Si", 0.8674, 0.068, 0.6378], ["Al", 0.307, 0.0325, 0.2554], ["N", 0.4335, 0.1012, 0.1611], ["O", 0.4225, 0.6915, 0.1723], ["O", 0.9403, 0.8299, 0.4024], ["Si", 0.3473, 0.6107, 0.0918], ["Si", 0.3642, 0.3463, 0.0147], ["Si", 0.7916, 0.0115, 0.2299], ["Si", 0.7656, 0.6407, 0.6698], ["O", 0.0354, 0.3175, 0.4364], ["O", 0.1364, 0.6957, 0.641], ["Al", 0.9169, 0.7692, 0.2485], ["O", 0.3335, 0.6368, 0.3931], ["Al", 0.1745, 0.5515, 0.6595], ["O", 0.4133, 0.453, 0.102], ["O", 0.0197, 0.4975, 0.1285], ["Si", 0.8917, 0.6523, 0.8926], ["Al", 0.3736, 0.7599, 0.3023], ["Si", 0.179, 0.1758, 0.0853], ["Al", 0.5625, 0.289, 0.8566], ["Si", 0.2997, 0.4186, 0.198], ["Si", 0.7003, 0.5776, 0.2909], ["Si", 0.1017, 0.576, 0.2073], ["O", 0.6888, 0.7194, 0.7545], ["N", 0.8325, 0.6335, 0.2549], ["O", 0.3584, 0.9523, 0.5932], ["N", 0.5813, 0.9232, 0.74], ["Si", 0.0499, 0.1893, 0.4957], ["N", 0.8593, 0.0479, 0.7767], ["N", 0.3131, 0.5691, 0.7376], ["O", 0.1761, 0.8536, 0.0317], ["N", 0.6081, 0.6532, 0.3836], ["Al", 0.1578, 0.7302, 0.9371], ["N", 0.546, 0.7306, 0.5773], ["N", 0.4053, 0.2726, 0.5373], ["N", 0.475, 0.8584, 0.3869], ["N", 0.9203, 0.9925, 0.9886], ["Si", 0.5057, 0.3669, 0.5992], ["Si", 0.5701, 0.987, 0.8713], ["Si", 0.6972, 0.5034, 0.0363], ["Si", 0.5732, 0.5943, 0.5183], ["N", 0.5607, 0.1981, 0.3452], ["Si", 0.9291, 0.1255, 0.0528], ["O", 0.773, 0.2507, 0.4164], ["N", 0.4894, 0.3795, 0.7467], ["O", 0.0278, 0.6604, 0.923], ["N", 0.1365, 0.9174, 0.5685], ["O", 0.4488, 0.2385, 0.9698], ["O", 0.3215, 0.4146, 0.9069], ["O", 0.7957, 0.4075, 0.1184], ["Si", 0.4008, 0.0991, 0.0182], ["O", 0.0437, 0.9244, 0.2215], ["Si", 0.95, 0.4877, 0.6707], ["Si", 0.5664, 0.7794, 0.7152], ["Si", 0.4571, 0.1689, 0.4481], ["O", 0.0708, 0.466, 0.7342], ["N", 0.3519, 0.0684, 0.4058], ["N", 0.2231, 0.4463, 0.518], ["N", 0.8974, 0.9411, 0.5715], ["O", 0.3449, 0.409, 0.3283], ["O", 0.9544, 0.1681, 0.5948], ["Al", 0.6088, 0.0618, 0.6679], ["N", 0.2571, 0.089, 0.9918], ["O", 0.043, 0.8625, 0.776], ["N", 0.9113, 0.104, 0.1987], ["N", 0.5432, 0.0657, 0.5214], ["O", 0.827, 0.7112, 0.5656], ["O", 0.7034, 0.8581, 0.4569], ["Si", 0.1496, 0.8396, 0.179], ["N", 0.874, 0.5912, 0.7536], ["N", 0.2389, 0.5469, 0.168], ["N", 0.4423, 0.982, 0.9395], ["Si", 0.3537, 0.4328, 0.773], ["Al", 0.2804, 0.9344, 0.9326], ["O", 0.7733, 0.0275, 0.3644], ["N", 0.8122, 0.875, 0.1675], ["Al", 0.936, 0.9327, 0.8432], ["O", 0.4753, 0.7273, 0.8079], ["O", 0.694, 0.9614, 0.9533], ["N", 0.1847, 0.185, 0.5524], ["N", 0.3039, 0.6577, 0.9629], ["Si", 0.0411, 0.0609, 0.2616], ["Si", 0.8312, 0.833, 0.5018], ["Al", 0.7561, 0.3807, 0.5099], ["O", 0.0072, 0.5281, 0.5411], ["Si", 0.5859, 0.7851, 0.4427], ["Al", 0.8808, 0.5412, 0.135], ["Al", 0.676, 0.3144, 0.3144], ["Al", 0.7643, 0.0983, 0.8854], ["N", 0.4682, 0.4915, 0.5222], ["N", 0.6472, 0.3817, 0.962], ["N", 0.8088, 0.5865, 0.9935], ["Si", 0.7311, 0.2996, 0.0537], ["Al", 0.6922, 0.1224, 0.4485], ["O", 0.6827, 0.5463, 0.5994], ["N", 0.8114, 0.1971, 0.9973], ["Si", 0.3427, 0.6872, 0.822], ["N", 0.2484, 0.8114, 0.8102], ["N", 0.1694, 0.1149, 0.2173], ["O", 0.8533, 0.8005, 0.914], ["O", 0.666, 0.0508, 0.1744], ["N", 0.0398, 0.0636, 0.4097], ["Al", 0.2411, 0.0343, 0.5349], ["Si", 0.5645, 0.1403, 0.209], ["O", 0.8569, 0.397, 0.6226], ["O", 0.2684, 0.3395, 0.7108], ["O", 0.6304, 0.3161, 0.5729], ["Si", 0.0177, 0.9373, 0.4869], ["O", 0.0941, 0.5193, 0.3362], ["O", 0.0499, 0.1951, 0.0312], ["Si", 0.4382, 0.9641, 0.4795], ["Si", 0.8149, 0.8947, 0.0224], ["Si", 0.265, 0.3024, 0.5769], ["O", 0.6426, 0.2627, 0.1643], ["N", 0.0679, 0.7177, 0.1978], ["O", 0.7379, 0.1046, 0.5966], ["O", 0.6368, 0.55, 0.1557], ["N", 0.2619, 0.303, 0.1099], ["N", 0.6132, 0.1328, 0.8237]]}, "structure_after_r2scan": {"lattice_angstrom": [[11.735, -0.189, -0.019], [-0.189, 11.442, -0.185], [-0.019, -0.185, 11.595]], "sites_fractional": [["N", 0.2683, 0.871, 0.254], ["Si", 0.0849, 0.4474, 0.4512], ["N", 0.7031, 0.4571, 0.3692], ["Si", 0.3452, 0.5076, 0.4396], ["Si", 0.1452, 0.823, 0.6888], ["Si", 0.8692, 0.0725, 0.6389], ["Al", 0.3061, 0.0314, 0.2555], ["N", 0.432, 0.0993, 0.1609], ["O", 0.4226, 0.6946, 0.1751], ["O", 0.9355, 0.8289, 0.4019], ["Si", 0.3461, 0.6132, 0.0915], ["Si", 0.3631, 0.3464, 0.0145], ["Si", 0.789, 0.0107, 0.2283], ["Si", 0.7658, 0.6412, 0.67], ["O", 0.0401, 0.3117, 0.4321], ["O", 0.1382, 0.6909, 0.6412], ["Al", 0.9195, 0.7742, 0.2443], ["O", 0.3349, 0.638, 0.3967], ["Al", 0.1774, 0.548, 0.6617], ["O", 0.4111, 0.4598, 0.1013], ["O", 0.0178, 0.4885, 0.1291], ["Si", 0.8922, 0.6531, 0.8915], ["Al", 0.3705, 0.7605, 0.3051], ["Si", 0.1797, 0.1715, 0.0866], ["Al", 0.5633, 0.2912, 0.8556], ["Si", 0.299, 0.422, 0.1978], ["Si", 0.7027, 0.58, 0.2893], ["Si", 0.1018, 0.5707, 0.2071], ["O", 0.6851, 0.7143, 0.7556], ["N", 0.8347, 0.6357, 0.254], ["O", 0.356, 0.9536, 0.5939], ["N", 0.5837, 0.923, 0.7374], ["Si", 0.0515, 0.1865, 0.495], ["N", 0.8628, 0.053, 0.7774], ["N", 0.3138, 0.5679, 0.7403], ["O", 0.1758, 0.8539, 0.0347], ["N", 0.6116, 0.6555, 0.3817], ["Al", 0.1586, 0.7277, 0.9385], ["N", 0.5475, 0.7269, 0.5768], ["N", 0.4033, 0.2732, 0.5375], ["N", 0.476, 0.8578, 0.3905], ["N", 0.9192, 0.9944, 0.9872], ["Si", 0.5041, 0.3696, 0.6009], ["Si", 0.5703, 0.9879, 0.8701], ["Si", 0.7005, 0.5049, 0.0384], ["Si", 0.5782, 0.5917, 0.512], ["N", 0.5606, 0.1964, 0.3455], ["Si", 0.9297, 0.1281, 0.0564], ["O", 0.7692, 0.255, 0.4181], ["N", 0.488, 0.3817, 0.7492], ["O", 0.0264, 0.6622, 0.9231], ["N", 0.1358, 0.913, 0.5659], ["O", 0.4486, 0.2403, 0.971], ["O", 0.32, 0.4115, 0.9076], ["O", 0.7935, 0.4122, 0.122], ["Si", 0.4006, 0.1005, 0.018], ["O", 0.0386, 0.9168, 0.2207], ["Si", 0.9497, 0.4892, 0.6663], ["Si", 0.5673, 0.7765, 0.7152], ["Si", 0.4595, 0.1699, 0.4496], ["O", 0.0679, 0.4657, 0.7295], ["N", 0.3535, 0.066, 0.4073], ["N", 0.2237, 0.4463, 0.5185], ["N", 0.8998, 0.9435, 0.5726], ["O", 0.3434, 0.4105, 0.327], ["O", 0.9574, 0.1724, 0.5949], ["Al", 0.6125, 0.063, 0.6683], ["N", 0.2584, 0.0873, 0.9913], ["O", 0.0449, 0.8673, 0.7737], ["N", 0.9124, 0.103, 0.201], ["N", 0.5434, 0.0699, 0.5242], ["O", 0.825, 0.7132, 0.5668], ["O", 0.7013, 0.863, 0.4673], ["Si", 0.1484, 0.8361, 0.1801], ["N", 0.8747, 0.5942, 0.7503], ["N", 0.2378, 0.548, 0.1667], ["N", 0.4423, 0.984, 0.9357], ["Si", 0.3538, 0.4326, 0.7753], ["Al", 0.2803, 0.9329, 0.9326], ["O", 0.7702, 0.0273, 0.363], ["N", 0.8094, 0.8737, 0.1616], ["Al", 0.9381, 0.9369, 0.8401], ["O", 0.4749, 0.7309, 0.8099], ["O", 0.6943, 0.9624, 0.9497], ["N", 0.1846, 0.1819, 0.5496], ["N", 0.3037, 0.6617, 0.9644], ["Si", 0.0394, 0.0572, 0.2609], ["Si", 0.8287, 0.8343, 0.5024], ["Al", 0.7498, 0.3881, 0.5121], ["O", 0.0057, 0.5244, 0.5359], ["Si", 0.5844, 0.7863, 0.4455], ["Al", 0.8859, 0.5444, 0.1332], ["Al", 0.6756, 0.3138, 0.3156], ["Al", 0.7665, 0.1014, 0.8844], ["N", 0.4689, 0.4913, 0.521], ["N", 0.6502, 0.38, 0.9633], ["N", 0.8124, 0.5871, 0.9934], ["Si", 0.7307, 0.2997, 0.0554], ["Al", 0.6925, 0.123, 0.4501], ["O", 0.6848, 0.5431, 0.594], ["N", 0.8141, 0.1987, 0.0029], ["Si", 0.3429, 0.6902, 0.8243], ["N", 0.2468, 0.8104, 0.8122], ["N", 0.169, 0.1086, 0.2162], ["O", 0.8529, 0.7999, 0.9083], ["O", 0.6633, 0.0469, 0.1753], ["N", 0.0381, 0.0588, 0.4088], ["Al", 0.2415, 0.032, 0.5341], ["Si", 0.5637, 0.1363, 0.209], ["O", 0.8533, 0.3964, 0.6218], ["O", 0.2669, 0.3393, 0.7091], ["O", 0.6253, 0.3172, 0.5724], ["Si", 0.0173, 0.9346, 0.4876], ["O", 0.0999, 0.5138, 0.3346], ["O", 0.0528, 0.1948, 0.0356], ["Si", 0.4371, 0.965, 0.4823], ["Si", 0.8133, 0.8949, 0.0176], ["Si", 0.2653, 0.302, 0.5743], ["O", 0.6418, 0.2602, 0.1638], ["N", 0.0665, 0.7119, 0.1969], ["O", 0.7409, 0.105, 0.5971], ["O", 0.6373, 0.5549, 0.1542], ["N", 0.2647, 0.3008, 0.1107], ["N", 0.616, 0.135, 0.825]]}, "run_times": ["r²SCAN and HSE06 on the channel in our DFT code, 2 runs (3 to 12 atoms): 8 to 30 s each on 16 vCPUs (AMD EPYC, Intel Xeon).", "melt, quench and vibrations of the glass with PET-MAD, 6 runs (124 atoms): 2,562 to 3,800 s each on 4 vCPUs (AMD EPYC).", "r²SCAN relaxation of the glass in our DFT code, 6 runs (124 atoms): 82 to 322 s each on 16 vCPUs (AMD EPYC, Intel Xeon).", "levels of the glass in our DFT code, once with HSE06 and twice with dielectric-dependent PBE0, 6 runs (124 atoms): 240 to 288 s each on 16 vCPUs (AMD EPYC).", "melt and quench of the film with PET-MAD, 16 runs (150 atoms): 2,241 to 3,450 s each on 4 vCPUs (AMD EPYC).", "relaxation of the sheet on the film with PET-MAD and D3, 16 runs (186 atoms): 435 to 943 s each on 4 vCPUs (AMD EPYC).", "r²SCAN+rVV10 relaxation of the stack in our DFT code, 16 runs (186 atoms): 49 to 140 s each on 16 vCPUs (AMD EPYC, Intel Xeon)."]}